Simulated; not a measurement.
{"formula": "MoB3", "space_group": "R-3m", "property": "surface energy and work function", "of": {"face": "(0 0 0 1)", "terminations": ["Mo, with 3 B at 1.56 Å beneath it as cut", "3 B, with Mo at 1.56 Å beneath it as cut"]}, "method": {"name": "r²SCAN on a slab", "program": "dft", "known_error": "In our r²SCAN tests, work functions were 0.2 eV too low on average and up to 0.7 (37 faces of 16 crystals), and five elements' mean surface energies within 21% of measurement; compounds' are untested."}, "notes": ["The surface stress is rough: in our test on one face of a metal, it went from 0.8 to 1.9 N/m with the mesh and the thickness.", "The cut breaks 51.1 Mo–B (2.33 to 2.34 Å) and 4.3 Mo–Mo (3.08 Å) bonds per nm², for the two new faces together.", "The slab's two sides differ, so its energy and stress are their means, and any pair of numbers is in the order of the terminations.", "The slab is bare and stoichiometric. A learned potential (PET-OMat) chose its cut and starting positions, from which r²SCAN relaxed it, with its middle held. A reconstruction may have been missed, and no other thickness was tried."], "values": {"mean_surface_energy_J_per_m2": 3.83, "work_function_eV": [3.91, 6.14], "mean_tensile_surface_stress_averaged_over_directions_N_per_m": 1.0, "outer_atoms_move_out_from_slab_middle_A": [{"Mo": -0.18}, {"B": -0.02}]}, "structure": {"cell": {"a": 5.205, "c": 9.353}, "sites": [["Mo", "6c", 0, 0, 0.1647], ["B", "18f", 0.3349, 0, 0]], "relaxed_in": "r²SCAN", "starting_structure": "a calculated one from the Materials Project", "slab": {"atoms": 32, "thickness_A": 12.5, "surface_cell": {"a": 5.2, "b": 5.2, "gamma": 120.0}}}, "ground_state": {"method": "r²SCAN", "program": "dft", "energy_above_hull_meV_per_atom": 2, "magnetic_order": "none"}, "notes_on_the_results": {"notes": ["Another cut of this face gives 3.42 J/m².", "Another cut of this face gives 3.64 J/m²."]}, "run_times": {"this_property": ["The learned potential PET-OMat, first guess at the structure, which DFT may not use (8 atoms): 11 s on 4 vCPUs (AMD EPYC).", "The learned potential PET-OMat, screening and relaxations of candidate slabs, 4 runs (at most 112 atoms): from 32 s (1 face) to 3.4 min (13 faces) on 16 vCPUs, summing to 5.6 min.", "r²SCAN relaxation in a fixed cell, 3 runs (cell with vacuum): from 29 s (32 atoms, 49 k-points, 5 steps) to 1.9 min (32 atoms, 63 k-points, 6 steps) on 4 vCPUs (AMD EPYC), summing to 2.9 min.", "r²SCAN relaxation in a fixed cell, 2 runs (cell with vacuum): 8 s (32 atoms, 49 k-points, 7 steps) and 50 s (64 atoms, 36 k-points, 6 steps) on 16 vCPUs (AMD EPYC).", "r²SCAN single point, 8 runs: from 17 s (8 atoms, 2,541 k-points) to 2.5 min (32 atoms, 143 k-points, cell with vacuum) on 4 vCPUs, summing to 7.5 min.", "r²SCAN single point (64 atoms, 78 k-points, cell with vacuum): 47 s on 16 vCPUs (AMD EPYC).", "r²SCAN relaxation in a fixed cell (32 atoms, 49 k-points, cell with vacuum, 5 steps): 10 s on 16 vCPUs (AMD EPYC).", "r²SCAN single point (32 atoms, 121 k-points, cell with vacuum): 11 s on 16 vCPUs (AMD EPYC).", "Together these used 2.8 vCPU-hours.", "These runs were for 6 cuts of its faces together."]}}